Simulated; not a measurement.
{"formula": "Cu2ZnO3", "space_group": "Pmmn", "property": "electric field gradients and quadrupole couplings", "method": {"name": "r²SCAN+U (U = 3 eV on Cu)", "program": "dft", "known_error": "In our tests on 74 crystals, none a known magnet or with a U, 83 quadrupole couplings lay typically 10% from the measured ones, but small ones can be far off, and in four salts with nearly degenerate d orbitals Fe's Mössbauer splittings were mostly 1.6 to 3 times too large."}, "notes": ["The gradients are for atoms at rest. Vzz is the tensor's principal value of largest size. A coupling is the size of eQVzz/h, for the isotope's tabulated quadrupole moment Q (Stone, IAEA, INDC(NDS)-0833, 2021). A site's number counts its element's sites in the structure's order.", "The gradients are those of the magnetic state, whose order, uneven filling of the orbitals or slight distortion can give a site a gradient or an asymmetry that the structure's symmetry forbids. Where it makes a site's atoms differ, the largest is given. An NQR line leaves out the hyperfine field of that order, which would split it.", "The remaining notes are on the crystal's structure and ground state.", "In our tests on ten oxides and oxychlorides of divalent Cu, the gap in r²SCAN with a U missed measured ones by 0.4 eV on average, and was from 1.0 too narrow to 0.4 too wide.", "r²SCAN+U can choose the wrong magnetic order, or give one to a crystal that really has none."], "caution": "Some of these results are doubtful; see the notes after them.", "values": {"sites": {"Cu": {"Vzz_1e21_V_per_m2": -9.45, "asymmetry": 0.08, "Vzz_axis": "at 86° to its shortest bond (to O)", "isotope": "63Cu", "quadrupole_coupling_size_MHz": 50.2, "highest_NQR_line_MHz": 25.2}, "Zn": {"Vzz_1e21_V_per_m2": -4.49, "asymmetry": 0.06, "isotope": "67Zn", "quadrupole_coupling_size_MHz": 13.3, "highest_NQR_line_MHz": 3.97}, "O1": {"Vzz_1e21_V_per_m2": 1.59, "asymmetry": 0.94, "isotope": "17O", "quadrupole_coupling_size_MHz": 0.986, "highest_NQR_line_MHz": 0.263}, "O2": {"Vzz_1e21_V_per_m2": 4.06, "asymmetry": 0.84, "isotope": "17O", "quadrupole_coupling_size_MHz": 2.51, "highest_NQR_line_MHz": 0.682}}}, "structure": {"origin_choice": 2, "cell": {"a": 3.928, "b": 9.493, "c": 3.275}, "sites": [["Cu", "4e", 0.25, 0.5853, 0.1854], ["Zn", "2a", 0.25, 0.25, 0.3192], ["O", "2b", 0.25, 0.75, 0.5326], ["O", "4e", 0.25, 0.0912, 0.8796]], "relaxed_in": "r²SCAN+U (U = 3 eV on Cu)", "starting_structure": "a calculated one from the Open Quantum Materials Database"}, "ground_state": {"method": "r²SCAN+U", "program": "dft", "energy_above_hull_meV_per_atom": 52, "magnetic_order": "antiferromagnetic"}, "notes_on_the_results": {"notes": ["Among the atoms of Cu, Vzz lies along 2 different directions.", "By Löwdin's projections, Cu's d orbitals hold 9.33 electrons, and dxy + dx²−y² − (dxz + dyz)/2 − dz² is −0.58, with z along the axis of Vzz. These counts move charge from anions to cations, so they compare only between sites with like neighbours, and to about 0.03 electron. A positive imbalance makes Vzz more positive, but uneven p orbitals, which aren't counted, often outweigh it.", "Where the asymmetry is near 1, Vzz's sign and axis say little.", "The remaining notes are on the crystal's structure and ground state.", "The electrons with a U may settle in several states, and this is the lowest that a search found in this cell."]}, "run_times": {"this_property": ["r²SCAN+U single point with electric field gradients (24 atoms, 144 k-points, spin-polarised): 23 s on 16 vCPUs (AMD EPYC).", "r²SCAN+U single point (24 atoms, 144 k-points, spin-polarised): 23 s on 16 vCPUs (AMD EPYC).", "Together these used 12 vCPU-minutes."]}}